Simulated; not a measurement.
{"material": "amorphous Sb₂₃As₇Ge₇Te₆₃", "nominal_atomic_percent": {"As": 7.0, "Ge": 7.0, "Sb": 23.0, "Te": 63.0}, "how_its_cells_were_made": "A learned potential (a NEP) cooled 6 melts of about 100 atoms (starting temperature 1200 K) at 0.7 to 2.1 K/ps, under 0.3 GPa, and another, PET-MAD, annealed them. VASP, in r²SCAN+rVV10 without spin, then relaxed each glass's atoms and volume at 0 K. The melts were cooled under a load, which was chosen to bring six trial glasses near their measured densities. So fast a quench leaves more disorder than a real glass has, and the composition may really crystallise or unmix.", "cell": "Number 4 of 6. One cell's values scatter about the glass's.", "atoms_in_the_cell": {"As": 7, "Ge": 7, "Sb": 23, "Te": 63}, "structure": {"method": "A learned potential's quench, last relaxed in r²SCAN+rVV10 by our DFT code.", "cubic_cell_side_angstrom": 15.141, "positions_angstrom": {"As": [[7.62, 3.44, 4.07], [9.32, 3.7, 5.86], [3.41, 10.02, 9.52], [14.37, 13.35, 3.14], [6.83, 1.45, 8.81], [12.25, 13.22, 12.33], [11.34, 4.28, 11.74]], "Ge": [[10.41, 8.36, 2.76], [4.47, 1.5, 9.66], [4.69, 7.97, 1.17], [6.85, 9.1, 8.68], [0.66, 1.8, 4.41], [9.77, 12.33, 1.61], [10.11, 13.53, 13.52]], "Sb": [[11.62, 0.91, 4.58], [1.6, 6.04, 4.86], [10.56, 3.8, 1.71], [4.67, 5.13, 13.47], [0.12, 8.48, 8.22], [2.95, 3.84, 1.8], [1.32, 8.81, 13.4], [4.21, 11.64, 1.71], [8.02, 10.63, 5.16], [3.45, 11.93, 11.44], [5.14, 8.52, 4.98], [2.0, 10.53, 5.73], [13.05, 6.18, 0.22], [0.25, 5.33, 12.37], [14.66, 1.76, 12.21], [14.13, 13.81, 7.04], [3.67, 0.4, 0.37], [1.52, 3.25, 7.77], [0.96, 13.43, 12.69], [11.47, 0.02, 10.61], [8.2, 5.28, 9.63], [6.95, 8.91, 12.56], [6.34, 14.75, 3.26]], "Te": [[14.29, 3.86, 10.22], [4.79, 12.61, 4.31], [3.26, 0.03, 7.83], [14.83, 10.92, 12.15], [5.27, 11.08, 7.98], [1.28, 2.45, 15.08], [14.59, 9.38, 5.57], [12.42, 13.05, 4.98], [6.21, 14.04, 0.58], [1.2, 11.24, 8.64], [14.32, 7.77, 2.18], [8.95, 10.2, 9.82], [9.43, 8.02, 11.56], [8.9, 13.15, 3.97], [3.14, 7.87, 6.86], [11.95, 2.12, 13.09], [8.81, 11.45, 14.46], [2.66, 6.42, 0.07], [6.78, 7.0, 14.66], [0.09, 4.13, 3.13], [10.71, 14.61, 0.72], [13.4, 7.36, 12.84], [11.48, 6.65, 8.34], [5.46, 3.25, 0.29], [13.59, 1.47, 6.62], [11.43, 12.85, 8.78], [7.36, 7.59, 6.59], [3.52, 1.19, 3.08], [0.03, 14.85, 10.28], [1.95, 13.17, 0.89], [3.53, 3.98, 9.73], [5.14, 6.27, 3.29], [10.44, 7.28, 0.28], [9.17, 4.6, 13.39], [8.44, 5.42, 2.54], [8.83, 12.95, 7.84], [4.41, 0.49, 12.09], [11.79, 10.74, 2.24], [2.61, 9.55, 2.95], [5.9, 0.06, 6.77], [13.78, 14.41, 14.11], [5.89, 13.29, 11.29], [12.67, 8.93, 9.29], [5.58, 7.6, 10.41], [14.18, 0.77, 2.5], [8.83, 1.69, 2.5], [3.35, 3.98, 5.7], [1.85, 7.16, 10.97], [10.3, 3.3, 9.54], [6.71, 3.8, 7.68], [11.13, 7.41, 5.51], [0.1, 10.16, 0.99], [12.87, 10.71, 14.67], [9.42, 1.13, 6.52], [10.65, 10.04, 6.04], [2.58, 3.1, 12.57], [7.11, 3.69, 11.77], [7.92, 9.41, 2.57], [8.85, 14.92, 11.74], [11.67, 3.88, 4.39], [14.97, 5.44, 7.01], [1.11, 13.54, 4.96], [3.86, 10.19, 13.63]]}}, "density": {"method": "The volume that VASP's r²SCAN+rVV10 gave after the learned potential's quench.", "known_error": "It was about 4% under the measured density in 32 chalcogenide glasses and films.", "g_per_cm3": 5.68}, "thermal_conductivity": {"method": "Calculated by the harmonic theory of Allen and Feldman, in r²SCAN+rVV10 without spin, by our plane-wave PAW DFT code. That relaxed the cell's atoms again at its volume, to 0.003 eV/Å, and found its force constants by perturbation theory, at 300 eV and Γ. They were interpolated to 4×4×4 wavevectors, with the long-ranged forces of the Born charges. A mode's diffusivity sums its couplings to the others by the heat flux, and we gave that sum's delta function a Gaussian's standard deviation of 0.27 meV, which is four spacings of the lower half of the modes. The modes have Bose–Einstein statistics, and the structure is frozen at every temperature. Anharmonicity, the long free paths of sound waves, any electrons' heat and a film's interfaces are left out.", "known_error": "It usually reads low, and it failed its check on changes. For about 35 chalcogenide glasses and films at room temperature, it gave a median of about 0.75 of the measured value, and 0.6 to 1.15 for eight in ten. Most bulk selenides read about 0.7, as did Ge₂Sb₂Te₅, the best-measured film, while one laboratory's films and two Te-rich glasses mostly read high. It followed the changes among bulk Ge–Ga–Se glasses, but among like tellurides it did worse than assuming none. Other temperatures are unchecked, and many such glasses soften or crystallise below 600 K.", "at_300_k_w_per_m_k": 0.14, "along_x_y_and_z_at_300_k_w_per_m_k": [0.142, 0.139, 0.14], "by_temperature_w_per_m_k": {"100 K": 0.132, "150 K": 0.137, "200 K": 0.139, "250 K": 0.14, "300 K": 0.14, "400 K": 0.141, "500 K": 0.141, "600 K": 0.141}}, "dielectric_response": {"method": "Perturbation theory in r²SCAN+rVV10 by our DFT code, on one shifted k-point, with the ions' part from the harmonic modes at Γ. One soft mode can dominate that part in a cell.", "known_error": "These weren't checked against measurements, and defect levels in a quenched cell's gap can inflate them. In 99 chalcogenide cells the electronic constant was a median 6% above that of a method in VASP, and the static one 9%. In this cell, the program warned that the k-points may be too few for this response.", "electronic_dielectric_constant": 19.0, "static_dielectric_constant": 49.7, "mean_born_charges_e": {"As": 1.02, "Ge": 2.4, "Sb": 3.34, "Te": -1.6}}, "notes_on_the_results": {"remarks": ["2 of the 6 melts showed Bragg peaks at first, and ended amorphous only when cooled again, faster."]}, "run_times": ["r²SCAN+rVV10 relaxation, perturbation theory with a field and Allen–Feldman sums in our DFT code (100 atoms): 3,713 s on 16 vCPUs (AMD EPYC)."]}